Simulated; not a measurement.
{"formula": "K2Fe2NpO6", "space_group": "Cm", "property": "orbital make-up of the electronic states", "method": {"name": "r²SCAN+U (U = 2.5 eV on Fe and 1 eV on Np), with Löwdin's projections of the states", "program": "dft", "known_error": "We haven't tested it with a U on an f shell, and without a U another choice of orbitals often changes a share by 10 to 60% of itself, and typically moves a centre by 0.1 eV, or by 0.3 for an early metal's d and 0.7 for a metal's p."}, "notes": ["The DFT code projects the states on free atoms' orbitals, made orthogonal by Löwdin's method, and our own script averages over energy, so counts and shares are approximate.", "A shell's centre is the mean energy of the middle 80% of its filled states, over all its element's atoms, and its marks are the means around their 10% and 90% points. Its count includes its share of the bonds, so a formally empty shell has one too.", "What a shell has below the lowest energy that is counted, as in the 2s bands of N, O and F, is left out, so its count can be short.", "Energies are from the valence-band top, and states are counted down to −12 eV, or −17 for K 3p. A shell may have gaps between its marks, so its centre is a mean and needn't be a level. Weight in a distant band can pull a mark far out, and the centre too.", "The U lowers the filled states of the shell that it acts on and raises the empty ones, so these figures depend on its size.", "In reality the 5f states of Np are much changed by spin–orbit coupling and by correlation, which are left out, so their figures are only a rough guide.", "The shares of the highest filled and the lowest empty state are means over any states that are degenerate with them. Those within 0.3 eV can differ, since a flatter band nearby can outweigh that state.", "The rest of the states lies in shells that aren't named, such as most elements' outer s, or in no orbital, as between the atoms. Most metals' empty p shells aren't projected on, so their neighbours' counts and shares take in part of that weight.", "The d shell of Np is wide enough to take in part of the neighbours' states, so its weight in the filled states can be too high.", "The remaining notes are on the crystal's structure and ground state.", "The ground state's moments on neptunium are the spins alone, without the orbital moments that spin–orbit coupling brings. The real moments on neptunium, and their order, may be quite different, or they may vanish.", "In our tests on oxides, the gap in r²SCAN with a U missed measured ones by 0.5 eV on average, and was about as often too wide as too narrow.", "With spin–orbit coupling a gap in r²SCAN+U is usually too narrow, so it needn't be nearer the real one than the gap without.", "r²SCAN+U can choose the wrong magnetic order, or give one to a crystal that really has none."], "caution": "The crystal's structure or ground state is in some doubt; see the notes after the results.", "structure": {"cell": {"a": 5.601, "b": 9.445, "c": 6.618, "beta": 109.31}, "sites": [["K", "4b", 0, 0.1774, 0], ["Fe", "4b", 0.0087, 0.3375, 0.4954], ["Np", "2a", 0.9956, 0, 0.4994], ["O", "2a", 0.2681, 0, 0.3341], ["O", "2a", 0.7515, 0, 0.6803], ["O", "4b", 0.2095, 0.1668, 0.6721], ["O", "4b", 0.2778, 0.34, 0.3171]], "relaxed_in": "r²SCAN+U (U = 2.5 eV on Fe and 1 eV on Np)", "starting_structure": "a calculated one from the Alexandria database"}, "values": {"filled_shells": {"K 3p": {"electrons_per_atom": 6.0, "centre_eV": -13.57, "lower_mark_eV": -14.1, "upper_mark_eV": -13.3}, "Fe 3d": {"electrons_per_atom": 6.1, "centre_eV": -3.53, "lower_mark_eV": -5.8, "upper_mark_eV": -0.3}, "Np 6d": {"electrons_per_atom": 1.7, "centre_eV": -4.82, "lower_mark_eV": -5.9, "upper_mark_eV": -3.4}, "Np 5f": {"electrons_per_atom": 3.6, "centre_eV": -2.53, "lower_mark_eV": -4.3, "upper_mark_eV": -1.3}, "O 2p": {"electrons_per_atom": 4.9, "centre_eV": -3.49, "lower_mark_eV": -5.4, "upper_mark_eV": -1.6}}, "shares_within_0.3_eV_of_the_valence_band_top_percent": {"Fe 3d": 81, "O 2p": 10, "Np 5f": 7, "the rest": 2}, "shares_within_0.3_eV_of_the_conduction_band_bottom_percent": {"Np 5f": 84, "O 2p": 11, "Fe 3d": 3, "the rest": 2}, "shares_of_the_highest_filled_state_percent": {"Fe 3d": 78, "O 2p": 11, "Np 5f": 8, "the rest": 1}, "shares_of_the_lowest_empty_state_percent": {"Np 5f": 86, "O 2p": 9, "Fe 3d": 3, "the rest": 2}}, "ground_state": {"method": "r²SCAN+U", "program": "dft", "energy_above_hull_meV_per_atom": 164, "magnetic_order": "antiferromagnetic"}, "notes_on_the_results": {"notes": ["The highest energy at which K 3p holds most of the states is −13.25 eV, and the next band begins 7.00 eV above that.", "The remaining notes are on the crystal's structure and ground state.", "The crystal's relaxation began in space group C2/m with 11 atoms in the primitive cell, and didn't keep that symmetry.", "The pattern of the opposed spins is in doubt, since the order that was lowest in rougher runs seems to lack a change of structure by which the ground state gained.", "Against the structure on which the magnetic orders were first compared, the lowest one's relaxation shifts atoms by up to 0.08 Å.", "The electrons with a U may settle in several states, and this is the lowest that a search found in this cell. An order of f orbitals can distort a crystal far more here than it really does."]}, "run_times": {"this_property": ["r²SCAN+U single point with density of states (22 atoms, 60 k-points, 540-point k-mesh for the density of states, spin-polarised): 11 min on 16 vCPUs (Intel Xeon)."]}}